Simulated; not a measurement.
{"formula": "Nb3SI4Cl3", "space_group": "P3m1", "property": "band gap", "method": {"name": "HSE06, without phonons or spin–orbit coupling, but for the values that name the coupling", "program": "dft", "known_error": "We have no test on such crystals, and in our tests on other compounds of early transition metals HSE06 was usually wider than the measured gap, mostly an edge of absorption, by 0.4 to 1.0 eV."}, "notes": ["HSE06's band edges were sought on its k-mesh, at points where the ground state's bands lie at or near their edges, and where its own levels pointed to a narrower gap. So a place that symmetry doesn't fix is usually taken from those bands, and is only rough.", "The change that spin–orbit coupling makes to the gap is from HSE06 made self-consistent with it.", "Coordinates of k are in the reciprocal axes of the conventional cell."], "values": {"band_gap_eV": 1.63, "gap_type": "indirect", "valence_top_at": "Γ", "conduction_bottom_at": "M", "least_direct_gap_eV": 1.67, "least_direct_gap_at": "near k = (0.39, 0, 0.04)", "band_gap_with_spin_orbit_eV": 1.46, "least_direct_gap_with_spin_orbit_eV": 1.54}, "structure": {"cell": {"a": 7.382, "c": 6.464}, "sites": [["Nb", "3d", 0.129, 0.871, 0], ["S", "1a", 0, 0, 0.2698], ["I", "1b", "1/3", "2/3", 0.7635], ["I", "3d", 0.5035, 0.4965, 0.2432], ["Cl", "3d", 0.8416, 0.1584, 0.7592]], "relaxed_in": "r²SCAN+rVV10", "starting_structure": "a calculated one, made by putting other elements into a structure from the Materials Project or the Crystallography Open Database and relaxing it with the learned potential PET-OMat"}, "ground_state": {"method": "r²SCAN+rVV10", "program": "dft", "energy_above_hull_meV_per_atom": 1, "band_gap_eV": 1.0, "band_gap_with_spin_orbit_eV": 0.93, "magnetic_order": "none"}, "run_times": {"this_property": ["HSE06 single point with band energies, 2 runs (11 atoms): 15 s (18 k-points, bands at 2 k-points) and 93 s (80 k-points, bands at 6 k-points) on 16 vCPUs (Intel Xeon).", "HSE06+SOC single point with band energies (11 atoms, 18 k-points, bands at 2 k-points): 3.9 min on 16 vCPUs (Intel Xeon).", "Together these used 91 vCPU-minutes."]}}